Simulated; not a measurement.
{"formula": "YAsSe", "space_group": "Pnma", "property": "band gap", "method": {"name": "HSE06, without phonons or spin–orbit coupling", "program": "dft", "known_error": "In our tests HSE06 closed several narrow gaps, of up to 0.3 eV, and an optical one of 0.75 eV. A zero can also be false where the real crystal has a lower symmetry."}, "notes": ["The calculation keeps the crystal's symmetry, so it could miss a gap that needs orbitals or charges to order, or atoms to pair."], "caution": "The crystal's structure or ground state is in some doubt; see the notes after the results.", "structure": {"cell": {"a": 17.545, "b": 3.896, "c": 3.943}, "sites": [["Y", "4c", 0.1398, 0.25, 0.2339], ["As", "4c", 0.0019, 0.25, 0.711], ["Se", "4c", 0.3126, 0.25, 0.2363]], "relaxed_in": "r²SCAN", "starting_structure": "a calculated one from the Materials Project"}, "values": {"band_gap_eV": 0.0}, "ground_state": {"method": "r²SCAN", "program": "dft", "energy_above_hull_meV_per_atom": 0, "band_gap_eV": 0.0, "magnetic_order": "none"}, "notes_on_the_results": {"notes": ["The bands touch, cross or nearly do, so any gap is under 0.05 eV.", "The band edges aren't followed once the gap has closed, so how far the bands overlap or have crossed is unknown.", "The remaining notes are on the crystal's structure and ground state.", "The ground state's bands, in r²SCAN, touch or overlap only slightly, and that functional can close a real gap."]}, "run_times": {"this_property": ["HSE06 single point with band energies (12 atoms, 50 k-points, bands at 5 k-points): 38 s on 16 vCPUs (AMD EPYC)."]}}